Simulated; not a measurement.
{"formula": "Pd6AuSn", "space_group": "C2/m", "property": "optical response and colour of a metal", "method": {"name": "r²SCAN", "program": "dft", "known_error": "In our tests on 21 metals, its reflectance near 633 nm missed the measured one by 4 percentage points in the median, but by 19 to 28 in copper, TiN and AuAl₂, and in an earlier test by 38 in VN."}, "notes": ["The spectrum is that of independent particles, without local fields or spin–orbit coupling. The free electrons' damping isn't calculated, but taken as 0.1 eV. The transitions between bands are smeared by 0.1 eV, and their lifetimes, which would smooth peaks and dips, are left out.", "A reflectance is a flat surface's at normal incidence, and the colour is that of its mirror reflection in daylight. They and ε are means over polarisations. The film is free-standing and has that mean ε, and the sunlight is AM1.5G. The sphere is far smaller than the wavelength, and a value for a range is a mean over photon energy.", "The lowest plasmon is taken as the first energy at which ε₁ rises through zero with an ε₂ under 2, or under 5 if that zero is sharp."], "caution": "The crystal's structure or ground state is in some doubt; see the notes after the results.", "values": {"unscreened_plasma_energy_of_free_electrons_eV": 5.15, "least_unscreened_plasma_energy_over_polarisations_eV": 5.03, "polarisation_of_plasmon_and_onset": "none, as they are those of the mean ε", "lowest_plasmon_eV": null, "interband_onset_eV": null, "reflectance_percent": {"450 nm": 56, "550 nm": 61, "633 nm": 63, "650 nm": 63}, "permittivity_at_633_nm": {"ε1": -8.6, "ε2": 20}, "interband_ε2": {"0.5 eV": 53, "0.75 eV": 41, "1 eV": 33, "1.25 eV": 29, "1.5 eV": 26, "2 eV": 19, "3 eV": 10, "5 eV": 5.6}, "plasmonic_quality_−ε1/ε2_at_633_nm": 0.43, "colour_CIELAB": {"L*": 82, "a*": 0, "b*": 5, "C*": 5}, "sunlight_absorbed_by_an_opaque_piece_percent": 35, "daylight_through_a_10_nm_film_percent": 25, "width_of_hyperbolic_range_eV": 0.0, "absorption_of_a_small_sphere_in_water_um2_per_um3": {"400 to 700 nm": 19, "700 to 1350 nm": 4.8}, "mean_interband_ε2_from_800_to_2500_nm": 35}, "structure": {"cell": {"a": 8.742, "b": 4.05, "c": 8.013, "beta": 117.35}, "sites": [["Pd", "4i", 0.2472, 0, 0.8724], ["Pd", "4i", 0.2515, 0, 0.3756], ["Pd", "4i", 0.5007, 0, 0.2495], ["Au", "2a", 0, 0, 0], ["Sn", "2c", 0, 0, 0.5]], "relaxed_in": "r²SCAN", "starting_structure": "a guess, made by putting other elements into another crystal's structure, and relaxing or resizing it with learned potentials"}, "ground_state": {"method": "r²SCAN", "program": "dft", "energy_above_hull_meV_per_atom": 0, "magnetic_order": "none"}, "notes_on_the_results": {"notes": ["The free electrons' plasma energy is 5.15 eV (5.3 along b, 5.1 along c and 5.0 perpendicular to the bc plane). The mean ε₁ first rises through zero at 7.03 eV, but with an ε₂ of 3.6 that is too damped to count as a plasmon. With such a loss a zero counts only if its width is under a fifth of its energy, and this one's width is 6.83 eV. The mean ε has no plasmon up to 24 eV.", "The mean ε₂ of the transitions between bands is already over 1 at 0.3 eV, the lowest energy that is looked at, so no onset is given.", "The absorption of a small sphere of it in water has no strong, clear peak between 0.5 and 5 eV, but rises to 75 μm² per μm³ by 5 eV. The sphere's plasmon needs ε₁ near −3.5 and a small ε₂.", "From 7.01 eV to 7.71 eV, ε₁ is negative for one polarisation and positive for another. But to count as hyperbolic it has to be larger in size than ε₂ in both, and no such range is 0.05 eV wide. Within that stretch it comes nearest at 7.52 eV, where ε is −0.10 + 3.5i at 58° from c and 0.17 + 3.4i at 31° from a.", "The remaining notes are on the crystal's structure and ground state.", "Learned potentials relaxed some other structures of this formula and put them higher, and DFT didn't calculate them, so one may still be lower."]}, "run_times": {"this_property": ["r²SCAN single point with independent-particle optics (8 atoms, 480 k-points, 240-point k-mesh for the optics, 141 bands, k·p interpolation between the k-points): 2.9 min on 4 vCPUs (AMD EPYC)."]}}